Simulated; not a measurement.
{"formula": "SbBO3", "space_group": "P-1", "property": "relaxed structure and formation energy", "method": {"name": "r²SCAN+rVV10", "program": "dft", "known_error": "On layered crystals in our tests, it missed measured formation enthalpies by 0.08 eV per atom and volumes by 1.9% on average. Its competing phases and elements may have used any of our builds. Put on one zero, their energies agreed within 0.13 meV per atom in nine of ten, but about one magnetic run in fifty ended in another state."}, "notes": ["The values with spin–orbit coupling rest on a further run, with no atom moved. All the others leave it out.", "The hull is built from a list of measured and predicted phases of these elements, in the same method. Most of those were relaxed by a learned potential and then loosely by DFT, which in a few left the potential's cell as it was.", "A label such as O1 counts that element's sites, in the structure's order.", "The formation energy is relative to rhombohedral Sb, α-rhombohedral B and O₂ molecules.", "The gap in r²SCAN+rVV10 is typically 20 to 30% too narrow, by our tests."], "caution": "Some of these results are doubtful; see the notes after them.", "values": {"formation_energy_eV_per_atom": -1.977, "energy_above_hull_meV_per_atom": 54, "cohesive_energy_eV_per_atom": 5.51, "band_gap_eV": 3.15, "gap_is_direct": false, "least_direct_gap_eV": 3.47, "density_g_per_cm3": 4.62, "volume_Å3_per_atom": 12.98, "magnetic_order": "none", "formation_energy_with_spin_orbit_eV_per_atom": -1.969, "band_gap_with_spin_orbit_eV": 3.14, "least_direct_gap_with_spin_orbit_eV": 3.44, "dimensions_of_bonding": 2, "is_polar": false, "nearest_neighbours_Å": {"B–O": 1.36, "Sb–O": 1.98}, "neighbours": {"Sb": "4 O (3 at 1.98 to 2.04 and 1 at 2.46 Å) [SbO₃ trigonal pyramid]", "B": "3 O (1 at 1.36, 1 at 1.37 and 1 at 1.39 Å)", "O1": "1 B at 1.36 Å and 1 Sb at 2.04 Å (B–O–Sb 118°)", "O2": "1 B at 1.39 Å and 2 Sb at 2.03 and 2.46 Å", "O3": "1 B at 1.37 Å and 1 Sb at 1.98 Å (B–O–Sb 132°)"}, "shortest_distances_of_other_pairs_Å": {"Sb–Sb": 3.55}, "lowest_mixture_of_other_formulas": [{"formula": "SbB3O6", "space_group": "C2", "share_of_atoms": 0.667, "formation_energy_eV_per_atom": -2.322, "structure_is_by_analogy": true}, {"formula": "Sb2O3", "space_group": "Pccn", "share_of_atoms": 0.333, "formation_energy_eV_per_atom": -1.449, "structure_is_from": "the Materials Project"}], "energy_above_that_mixture_meV_per_atom": 54}, "structure": {"cell": {"a": 4.759, "b": 6.378, "c": 6.175, "alpha": 90.38, "beta": 78.74, "gamma": 46.13}, "sites": [["Sb", "2i", -0.1489, 0.3978, 0.2445], ["B", "2i", 0.2452, 0.0095, 0.788], ["O", "2i", 0.0299, 0.9985, 0.2237], ["O", "2i", 0.1091, 0.2647, 0.9069], ["O", "2i", 0.3506, 0.2282, 0.3206]], "relaxed_in": "r²SCAN+rVV10", "before_relaxation": {"source": "a calculated one from the Materials Project", "space_group": "P-1", "cell": {"a": 4.846, "b": 6.047, "c": 6.221, "alpha": 80.97, "beta": 68.56, "gamma": 66.61}, "sites": [["Sb", "2i", 0.0494, 0.2553, 0.2659], ["B", "2i", 0.2294, 0.0636, 0.7923], ["O", "2i", 0.0196, 0.9252, 0.2785], ["O", "2i", 0.1835, 0.2512, 0.9176], ["O", "2i", 0.4975, 0.1412, 0.2679]]}}, "notes_on_the_results": {"notes": ["DFT reaches this structure both by itself and after a learned potential has taken the relaxation's first steps. No distortion of lower symmetry was looked for, except any that an order of spins or orbitals brings, so the crystal may be unstable against one.", "The crystal's relaxation moved far from the starting structure.", "Through its 4 O, Sb shares an edge with 1 Sb, and corners with 4 B. Through its 3 O, B shares corners with 4 Sb.", "The strongest bonds, judged by their lengths, form layers, and the shortest contact between those is O–O at 3.01 Å.", "Another structure of this formula, one built by analogy with a form of BiBO₃, in space group P2_1/c, lies 20 meV per atom below the crystal. That structure has a formation energy of −1.997 eV per atom and 13.0 Å³ per atom, and is listed with 20 atoms in its primitive cell. On its own mesh of k-points, that structure's gap is 3.7 eV in r²SCAN+rVV10.", "The Sb₂O₃ in the mixture lies 4 meV per atom below its usual form, which is in space group Fd-3m (COD 9007609).", "No moments survive from a start with parallel spins.", "The band gap is indirect, from the zone-boundary point k = (0, 0.5, 0) to a point near k = (0.48, 0.48, 0.43). The least direct gap lies at the zone-boundary point k = (0, 0.5, 0). Here k is in the reciprocal axes of the conventional cell."]}, "run_times": {"relaxation_and_ground_state": ["The learned potential PET-MAD, first guess at the structure, which DFT may not use (10 atoms): 17 s on 4 vCPUs (AMD EPYC).", "r²SCAN+rVV10 single point, 2 runs (10 atoms): 6 s (48 k-points) and 8 s (72 k-points, spin-polarised) on 4 vCPUs (AMD EPYC).", "r²SCAN+rVV10 single point (10 atoms, 75 k-points, spin-polarised): 7 s on 16 vCPUs (AMD EPYC).", "r²SCAN+rVV10 relaxation, 5 runs (10 atoms): from 5 s (75 k-points, 2 steps) to 10 s (320 k-points, 2 steps) on 16 vCPUs (AMD EPYC), summing to 42 s.", "r²SCAN+rVV10 single point with band energies (10 atoms, 75 k-points, bands at 266 k-points): 7 s on 16 vCPUs (AMD EPYC).", "r²SCAN+rVV10 single point with band energies, 2 runs (10 atoms, 75 k-points): 7 s (bands at 30 k-points) and 16 s (bands at 45 k-points) on 4 vCPUs.", "r²SCAN+rVV10+SOC single point with band energies (10 atoms, 48 k-points, bands at 15 k-points): 7 s on 16 vCPUs (AMD EPYC).", "Together these used 20 vCPU-minutes."]}}